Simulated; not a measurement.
{"formula": "Sc2Se3", "space_group": "P-31c", "property": "refractive index and optical absorption", "method": {"name": "r²SCAN by independent particles, moved to HSE06's gap, without excitons, local fields, phonons or spin–orbit coupling", "program": "dft", "known_error": "In our tests on 54 crystals with direct gaps over 1.2 eV, it missed the refractive index measured below the gap by 3% on average, while Abbe numbers were about a quarter too high, and absorption near the edge was often only half the measured."}, "notes": ["The onsets share the error of HSE06's gap. In our tests on 150 semiconductors to which it gave 1 to 4 eV, HSE06 missed the measured gap by 0.3 eV on average, and was up to about 1 eV too narrow in ionic ones.", "The remaining notes are on the crystal's structure and ground state.", "The gap in r²SCAN is typically 20 to 30% too narrow, by our tests."], "caution": "Some of these results are doubtful; see the notes after them.", "values": {"refractive_index_at_long_wavelengths": 2.79, "electronic_permittivity": 7.77, "refractive_index_at_589_nm": 3.31, "refractive_index_at_589_nm_by_polarisation": {"across c": 3.29, "along c": 3.33}, "birefringence_at_long_wavelengths": 0.032, "birefringence_at_589_nm": 0.044, "abbe_number": null, "onset_of_direct_absorption_at_1_per_μm_eV": 2.18, "onset_above_band_gap_eV": 0.38, "onset_of_direct_absorption_at_10_per_μm_eV": 2.55, "direct_absorption_at_589_nm_per_μm": 0.39, "efficiency_of_an_ideal_solar_cell_0.5_μm_thick_by_direct_absorption_percent": 15.7}, "structure": {"cell": {"a": 6.687, "c": 12.734}, "sites": [["Sc", "2b", 0, 0, 0], ["Sc", "2c", "1/3", "2/3", 0.25], ["Sc", "4f", "1/3", "2/3", 0.5166], ["Se", "12i", 0.0179, 0.342, 0.1204]], "relaxed_in": "r²SCAN", "starting_structure": "a calculated one from the Open Quantum Materials Database"}, "ground_state": {"method": "r²SCAN", "program": "dft", "energy_above_hull_meV_per_atom": 19, "magnetic_order": "none"}, "notes_on_the_results": {"notes": ["Every transition is moved up by 0.58 eV, which makes the least direct gap 2.07 eV, as in HSE06. The band gap in HSE06 is 1.80 eV, and without phonons nothing is absorbed between the two.", "The transition across r²SCAN's least direct gap, at Γ, is weak: its Kane energy 2|p|²/m is 0.82 eV, as a mean over polarisations (1.2 across c and 0.00 along c). That is summed over the 2 transitions within about 0.03 eV of the lowest. The first transition at that point whose mean Kane energy is 1 eV or more lies 0.12 eV higher.", "The polarisations' onsets lie close together: their spread, from where one reaches 1 per μm to where all do, is 0.04 eV.", "Up to 9 eV, the mean ε₂, smoothed by 0.1 eV, has peaks of 9.6 at 3.3 eV and 8.7 at 5.4 eV.", "Light of 589 nm lies above the direct gap, so the index there is the real part of a complex one, which we haven't tested and which can change fast with the wavelength. The mean index rises by 0.7101 from 656 to 486 nm, for an Abbe number of 3.3, which doesn't count, since the crystal absorbs at or near those wavelengths.", "Sunlight (AM1.5G) offers 19.7 mA/cm² above the band gap of 1.80 eV, of which a film 500 nm thick on a mirror, with no reflection at its front, absorbs 11.5 by direct transitions. With only the radiative loss of a perfect absorber with that gap, a film's efficiency would be 15.7%.", "Spin–orbit coupling, which is left out, narrows the least direct gap by 0.15 eV, and may move the onsets by as much.", "The remaining notes are on the crystal's structure and ground state.", "The crystal lies 19 meV per atom above another structure of this formula, one from the Materials Project in space group Fddd."]}, "run_times": {"this_property": ["HSE06 single point with band energies (20 atoms, 48 k-points, bands at 3 k-points): 51 s on 32 vCPUs (AMD EPYC).", "r²SCAN single point with independent-particle optics (20 atoms, 48 k-points, 270 bands, k·p interpolation between the k-points): 2.6 min on 4 vCPUs (AMD EPYC).", "r²SCAN single point with independent-particle optics (20 atoms, 48 k-points, 1 k-point for the optics, 70 empty bands): 34 s on 4 vCPUs (AMD EPYC).", "Together these used 40 vCPU-minutes."]}}